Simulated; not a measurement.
{"formula": "CaZnGa2Al", "space_group": "I-4m2", "property": "Bader charges", "method": {"name": "r²SCAN, with Bader's analysis of the density", "program": "our DFT code", "known_error": "In our tests on over 100 crystals, our DFT code's and VASP's mean charges of an element differed by 0.01 e in the median, and by about 0.3 e at most, in perchlorates, where our DFT code's match a calculation with all the electrons."}, "notes": ["A Bader charge is not an oxidation state: in a salt it's usually smaller, and in an alloy it also counts how the atoms share the space.", "Our own script averages the atoms' charges, and gives any maximum of the density on a bond between two like atoms of a non-metal or metalloid to those atoms.", "Electrons between the atoms, as in an electride, count as an atom's unless the density has a maximum there."], "values": {"mean_charges_e": {"Ca": 1.38, "Zn": -0.19, "Ga": -1.23, "Al": 1.25}, "mean_basin_volumes_Å3": {"Ca": 14.3, "Zn": 18.1, "Ga": 25.6, "Al": 11.9}}, "structure": {"cell": {"a": 4.155, "c": 11.052}, "sites": [["Ca", "2a", 0, 0, 0], ["Zn", "2c", 0, 0.5, 0.25], ["Ga", "4e", 0, 0, 0.3884], ["Al", "2d", 0, 0.5, 0.75]], "relaxed_in": "r²SCAN", "starting_structure": "a calculated one from the Alexandria database"}, "ground_state": {"method": "r²SCAN", "program": "our DFT code", "energy_above_hull_meV_per_atom": 0, "magnetic_order": "none"}, "run_times": {"this_property": ["Our DFT code, r²SCAN single point with Bader charges (5 atoms, 864 k-points): 18 s on 4 vCPUs (AMD EPYC)."]}}